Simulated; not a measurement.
{"formula": "Sr3Ca3Au4", "space_group": "Amm2", "property": "plasma frequency and Fermi velocity", "method": {"name": "r²SCAN", "program": "The DFT code and BoltzTraP2 26.3.1", "known_error": "In our tests on 28 metals, its plasma frequencies missed the measured ones by 13% in the median and were mostly too high, most of all in the magnets Fe and FeSn, at 1.7 and 2.6 times the measured."}, "notes": ["BoltzTraP2 interpolated the bands from 301 irreducible k-points. The sums over the Fermi surface are at 300 K, without spin–orbit coupling. The plasma frequency is Drude's, unscreened. All electrons are taken to have one mean free path λ, which isn't calculated. Correlations that make electrons heavier are left out."], "structure": {"cell": {"a": 4.45, "b": 11.527, "c": 11.587}, "sites": [["Sr", "2a", 0, 0, 0], ["Sr", "4d", 0, 0.1635, 0.3409], ["Ca", "2a", 0, 0, 0.6755], ["Ca", "4e", 0.5, 0.2467, 0.5915], ["Au", "2b", 0.5, 0, 0.2054], ["Au", "2b", 0.5, 0, 0.4827], ["Au", "4e", 0.5, 0.1292, 0.835]], "relaxed_in": "r²SCAN", "starting_structure": "a calculated one from the Alexandria database"}, "values": {"plasma_frequency_eV": 2.89, "rms_fermi_velocity_1e5_m_per_s": 3.73, "resistivity_times_mean_free_path_1e-16_ohm_m2": 23.4, "lowest_plasma_frequency_eV": 2.69, "highest_plasma_frequency_eV": 3.11, "resistivity_times_mean_free_path_along_best_axis_1e-16_ohm_m2": 21.0, "resistivity_times_mean_free_path_along_worst_axis_1e-16_ohm_m2": 26.9}, "ground_state": {"method": "r²SCAN", "program": "dft", "energy_above_hull_meV_per_atom": 23, "magnetic_order": "none"}, "notes_on_the_results": {"notes": ["The plasma frequency is 3.11 eV along a, 2.87 along c and 2.69 along b, with a root mean square of 2.89. On their own k-mesh, these sums have 0.69 states per eV and atom at the Fermi level.", "The resistivity times λ is 21.0 × 10⁻¹⁶ Ω m² along a, 23.0 along c and 26.9 along b, with a harmonic mean of 23.4."]}, "run_times": {"this_property": ["r²SCAN single point with band energies, 5 runs (10 atoms, 168 k-points): from 14 s (bands at 52 k-points) to 54 s (bands at 320 k-points) on 16 vCPUs (AMD EPYC), summing to 3.0 min.", "BoltzTraP2, band interpolation and Boltzmann transport, 3 runs (10 atoms): from 3 s (5 bands, 52 irreducible k-points) to 5 s (5 bands, 301 irreducible k-points) on 4 vCPUs (AMD EPYC), summing to 12 s.", "Together these used 48 vCPU-minutes."]}}